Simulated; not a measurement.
{"formula": "Hf3NbZn8", "space_group": "R3m", "property": "magnetic ground state among collinear orders", "method": {"name": "r²SCAN", "program": "dft", "known_error": "On metals with no moment on V to Ni or in an f shell in our tests, it told rightly whether a magnet has a net moment or is an antiferromagnet in 4 of 7, gave moments to 7 of 18 that have no magnetic order, and made weak magnets' moments several times too large. Its competing phases and elements may have used any of our builds. Put on one zero, their energies agreed within 0.13 meV per atom in nine of ten, but about one magnetic run in fifty ended in another state."}, "notes": ["The moments are spins alone, and a site's is that within a sphere whose radius is about 0.4 of its atom's shortest bond.", "A label such as Hf1 counts that element's sites, in the structure's order.", "The values with spin–orbit coupling rest on a further run, with no atom moved and the spins started along c. All the others leave it out.", "r²SCAN can give a metal moments that are too large, or that the real one lacks, and can choose the wrong order."], "caution": "Some of these results are doubtful; see the notes after them.", "structure": {"cell": {"a": 5.105, "c": 25.142}, "sites": [["Hf", "3a", 0, 0, 0], ["Hf", "3a", 0, 0, 0.1263], ["Hf", "3a", 0, 0, 0.5038], ["Nb", "3a", 0, 0, 0.6285], ["Zn", "3a", 0, 0, 0.3141], ["Zn", "3a", 0, 0, 0.8146], ["Zn", "9b", 0.1674, 0.8326, 0.3972], ["Zn", "9b", 0.1666, 0.8334, 0.8984]], "relaxed_in": "r²SCAN", "starting_structure": "a calculated one, made by putting other elements into a structure from the Materials Project or the Crystallography Open Database and relaxing it with the learned potential PET-OMat"}, "values": {"magnetic_order": "antiferromagnetic", "kind_of_order_is_decided_in_this_method": true, "net_moment_μB_per_formula_unit": 0.0, "site_moments_μB": {"Hf1": [0.35, -0.35], "Hf2": [0.54, -0.54], "Hf3": [0.44, -0.44], "Nb": [0.66, -0.66]}, "with_spin_orbit": {"sizes_of_spin_moments_μB": {"Hf": {"from": 0.36, "to": 0.53}, "Nb": 0.67}}, "without_it_on_the_same_k_points": {"sizes_of_spin_moments_μB": {"Hf": {"from": 0.37, "to": 0.54}, "Nb": 0.68}}, "list_of_orders": [{"order": "spins opposed in none of the Hf3–Nb pairs at 3.04 Å, none of the Hf2–Hf3 pairs at 3.15 Å and all of the Hf2–Nb pairs at 5.13 Å (0.6 μB on only 2/3 of the Hf and 0.4 μB on Nb)", "energy_meV_per_magnetic_atom": -4.8}, {"order": "parallel spins", "energy_meV_per_magnetic_atom": 0}, {"order": "the ground state's order (spins opposed in all of the Hf3–Nb pairs at 3.04 Å, none of the Hf1–Nb pairs at 3.14 Å, none of the Hf2–Hf3 pairs at 3.15 Å, none of the Hf2–Nb pairs at 5.13 Å, all of the Hf1–Hf2 pairs at 5.96 Å and none at 6.01 Å)", "energy_meV_per_magnetic_atom": 1.0}]}, "ground_state": {"method": "r²SCAN", "program": "dft", "energy_above_hull_meV_per_atom": 9}, "notes_on_the_results": {"notes": ["By their coarse meshes of k-points, the list's energies can be several meV off.", "Spins are parallel out to 3.10 Å, and opposed in all of the Hf3–Nb pairs at 3.14 Å and in none of the Hf2–Hf3 pairs at 3.15 Å.", "This is the lowest state found from 18 collinear starts. The list's distances and energies, per Hf or Nb atom, are from rougher runs with fewer k-points, on the structure relaxed from parallel spins. With the two compared states relaxed and with the full k-points, this state lies 7.6 meV per Hf or Nb atom below parallel spins. The order that is lowest in the list ends 3.7 meV per Hf or Nb atom above this one. The list leaves out further states, from +7.9 up."]}}